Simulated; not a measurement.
{"formula": "CuMnF6", "space_group": "R-3", "property": "effective masses", "method": {"name": "r²SCAN+U without spin–orbit coupling or phonons, as the bare bands' conductivity masses, averaged over each edge's carriers at 300 K", "program": "The DFT code and BoltzTraP2 26.3.1"}, "notes": ["A carrier's mass is the harmonic mean over directions.", "The distance to the next band is the least at one k-point, among the states within 0.1 eV of the edge.", "The masses are averaged over magnetic domains.", "The moments are held in their order, which a real crystal may have lost at 300 K. Another order, even of nearly the same energy, can halve or double a heavy mass.", "The magnetic cell is 4 times as large as the crystal's primitive cell. That folds the bands, so the next band can be the same one, brought from another wavevector.", "These masses can depend strongly on the U, and with the same U two codes differed by a quarter in one of our tests. Real carriers in such a crystal may hop as small polarons, which are left out.", "The remaining notes are on the crystal's structure and ground state.", "r²SCAN+U can choose the wrong magnetic order, or give one to a crystal that really has none."], "caution": "Some of these results are doubtful; see the notes after them.", "structure": {"cell": {"a": 4.905, "c": 13.254}, "sites": [["Cu", "3a", 0, 0, 0], ["Mn", "3b", 0, 0, 0.5], ["F", "18f", 0.0174, 0.3787, 0.2462]], "relaxed_in": "r²SCAN+U (U = 1.7 eV on Mn)", "starting_structure": "a calculated one from the Alexandria database"}, "values": {"electron_mass_mₑ": 4.3, "electron_masses_by_direction_mₑ": {"in the ab plane": 4.8, "along c": 3.5}, "electron_density_of_states_mass_mₑ": 5.1, "effective_density_of_conduction_states_at_300_K_per_cm3": 2.9e+20, "distance_to_the_next_conduction_band_of_its_spin_eV": 0.01, "hole_mass_mₑ": 2.1, "hole_masses_by_direction_mₑ": {"in the ab plane": 2.0, "along c": 2.5}, "hole_density_of_states_mass_mₑ": 4.1, "effective_density_of_valence_states_at_300_K_per_cm3": 2.1e+20, "distance_to_the_next_valence_band_of_its_spin_eV": 0.0}, "ground_state": {"method": "r²SCAN+U", "program": "dft", "energy_above_hull_meV_per_atom": 0, "magnetic_order": "antiferromagnetic", "kind_of_order_is_decided_in_this_method": false}, "notes_on_the_results": {"notes": ["Two bands of one spin meet at the valence top.", "The gap of these bands, 0.51 eV, is well under HSE06's, 3.08, but HSE06 can overstate the gaps of such compounds, so either may be the nearer.", "The real crystal may be a metal, without these band edges.", "The remaining notes are on the crystal's structure and ground state.", "The magnetic order is undecided, since the lowest states are too close to rank with confidence.", "In its magnetic order, a distortion strains the crystal by up to 2.5% and shifts atoms by up to 0.06 Å, which is averaged out in the structure that is given.", "The crystal has moments on Cu, which has no U, and in our tests on such compounds the gap in r²SCAN+U was typically a third of HSE06's."], "on_the_method": {"known_error": "We have no test on magnets or on bands as narrow as its electrons', whose masses depend strongly on the functional and the U, and whose real carriers often hop as small polarons."}}, "run_times": {"this_property": ["r²SCAN+U single point with band energies, 6 runs (32 atoms, 128 k-points, spin-polarised): from 39 s (bands at 1 k-point) to 2.2 min (bands at 320 k-points) on 16 vCPUs (AMD EPYC), summing to 9.3 min.", "BoltzTraP2, band interpolation and Boltzmann transport (32 atoms, 8 bands, 600 irreducible k-points): 7 s on 4 vCPUs (Intel Xeon).", "Together these used 2.5 vCPU-hours."]}}